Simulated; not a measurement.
{"reaction": "Mn(mmp)2 → Mn(mmp) + mmp", "what": "Loss of mmp from bis(1-methoxy-2-methyl-2-propoxo)manganese as a radical, in the gas", "ligands": {"mmp": "1-methoxy-2-methyl-2-propoxo"}, "about": "Each species is calculated as one uncharged molecule in vacuum, in its lowest form found, whatever its form in a real solid, liquid or vapour. Molecules are chosen to fill series, and some have never been made.", "series": ["Loss of mmp from M(mmp)2 as a radical, in the gas", "Loss of X from MnX2 as a radical, in the gas"], "method": {"program": "The DFT code, in Gaussian basis sets, with all electrons and scalar relativity (X2C).", "structures": "Shapes, conformers and spins were searched with the learned potential OrbMol-v2. The lowest few of each spin were then relaxed in PBE0-D3(BJ), which also gave the harmonic vibrations. That used x2c-TZVPPall on C and H, and the energies' basis on other atoms.", "energies": "Single points on those structures, each with a search for lower electronic states, in x2c-TZVPPall (quadruple zeta from K on) with added diffuse functions, and with no counterpoise correction. Open shells are unrestricted, and so is a singlet where that lowers it. Each species has the spin that is lowest in ωB97M-V, which is the main method. ωB97M(2) is a double hybrid. Its second-order term can fail badly for a partly filled d shell, above all in the first row.", "thermal_terms": "An ideal gas at 1 bar, of rigid rotors with PBE0-D3(BJ)'s unscaled harmonic vibrations. The entropy of modes under about 100 cm⁻¹ is damped by Grimme's formula. Only one conformer counts, so entropies and free energies of floppy molecules are rough. All the methods share these terms, and the spin–orbit shift.", "charges_and_bond_orders": "Intrinsic charges and spin populations come from the DFT code's own form of intrinsic atomic orbitals, and bond orders are Wiberg–Mayer indices in similar orbitals.", "spin_orbit_coupling": "Only degenerate radicals' first-order lowering is counted, from their PBE0 orbitals, or for a free atom from the DFT code's built-in PBE atom."}, "check_against_measurements": "This reaction counts as unchecked, as the check had too few cases like it. On 30 measured transition metals' bond enthalpies (nearly all to F, Cl or methyl, and none of them to Zr or Hf), ωB97M-V is off by a mean of 18 kJ/mol (4.8%), and passes the marks that were set beforehand.", "check_of_the_search": "Of 139 random reactions that were searched again, with 2.5 times the effort and other random starts, 0 of 263 species and 2 of 32 saddles came out over 4 kJ/mol lower. The largest fall in a barrier was 41 kJ/mol (13%). The reaction enthalpies moved by a mean of 0.1 kJ/mol (0.04%). That leaves out 1 whose repeat hadn't ended.", "products_less_reactants": {"enthalpy_at_298_K_kJ_per_mol": {"ωB97M-V": 430.6, "PBE0-D3(BJ)": 399.8, "r²SCAN-D4": 392.8, "ωB97M(2)": 422.4}, "agreement": "The 4 values agree on its sign. They span 38 kJ/mol, or 9% of ωB97M-V's.", "its_parts_kJ_per_mol": {"ωB97M-V electronic energy": 439.4, "spin–orbit shift": 0.0, "PBE0-D3(BJ) zero-point energy": -8.4, "heating to 298 K": -0.3}, "PBE0-D3(BJ)_entropy_at_298_K_J_per_mol_K": 210, "ωB97M-V_Gibbs_energy_at_1_bar_kJ_per_mol": {"298 K": 368, "500 K": 323, "700 K": 277}, "D3(BJ)_dispersion's_part_of_PBE0's_value_kJ_per_mol": 19.7}, "the_broken_bond_in_PBE0-D3(BJ)": {"ligand": "mmp", "binds": "by 2 of its 2 possible donor atoms", "distances_Å": {"Mn–O": [1.894, 2.281]}, "sum_of_those_bonds'_orders": 0.61, "ligand's_intrinsic_charge_e": -0.66, "ligand's_Bader_charge_e": -0.73, "electronic_energy_to_part_the_unrelaxed_fragments_kJ_per_mol": 430, "their_relaxation_afterwards_kJ_per_mol": {"the rest": -1, "the ligand": -21}}, "ceilings_on_the_rate": {"method": "A rough ceiling, as no path was searched: the equilibrium constant, times the rate at which the two products would rejoin if every collision of hard spheres 5 Å across did so, and at most kT/h. A barrier to rejoining, a change of spin or the need to line up makes the real rate lower, perhaps by powers of ten. It's the forward rate alone, in the high-pressure limit, so a small molecule at a reactor's pressure can be far slower, and a surface far faster. The rates aren't checked against measurements, and an error of 10 kJ/mol changes one 8-fold at 300 °C. The methods share their entropies, whose error can be tenfold too, and isn't in the spread.", "200 °C": {"log10_of_the_rate_per_s": {"ωB97M-V": -26.6, "PBE0-D3(BJ)": -23.2, "r²SCAN-D4": -22.4, "ωB97M(2)": -25.7}, "spread_across_methods_in_powers_of_ten": 4.2, "in_ωB97M-V": {"set_by": "the products' parting", "ΔH_kJ_per_mol": 429, "log10_of_the_prefactor_of_exp(−ΔH/RT)_per_s": 20.7}}, "300 °C": {"log10_of_the_rate_per_s": {"ωB97M-V": -18.3, "PBE0-D3(BJ)": -15.4, "r²SCAN-D4": -14.8, "ωB97M(2)": -17.5}, "spread_across_methods_in_powers_of_ten": 3.5, "in_ωB97M-V": {"set_by": "the products' parting", "ΔH_kJ_per_mol": 428, "log10_of_the_prefactor_of_exp(−ΔH/RT)_per_s": 20.7}}, "400 °C": {"log10_of_the_rate_per_s": {"ωB97M-V": -12.4, "PBE0-D3(BJ)": -10.0, "r²SCAN-D4": -9.5, "ωB97M(2)": -11.8}, "spread_across_methods_in_powers_of_ten": 2.9, "in_ωB97M-V": {"set_by": "the products' parting", "ΔH_kJ_per_mol": 426, "log10_of_the_prefactor_of_exp(−ΔH/RT)_per_s": 20.7}}}, "species": [{"species": "Mn(mmp)2", "name": "bis(1-methoxy-2-methyl-2-propoxo)manganese", "formula": "C10H22MnO4", "spin": "sextet", "⟨S²⟩_in_ωB97M-V": 8.76, "spins_tried": ["doublet", "quartet", "sextet"], "starts_relaxed": {"by the learned potential": 46, "by DFT, until clearly higher": 5}, "in_PBE0-D3(BJ)": {"bonds_to_the_centre": [{"ligand": "mmp", "count": 2, "binds": "by 2 of its 2 possible donor atoms", "distances_Å": {"Mn–O": [1.894, 2.281]}, "sum_of_those_bonds'_orders": 0.61, "ligand's_intrinsic_charge_e": -0.66}], "angles_degrees": {"O–Mn–O": [79, 108, 110, 168]}, "centre's_charge_e": {"intrinsic": 1.32, "Bader": 1.46}, "centre's_intrinsic_spin_population": 4.79, "dipole_moment_D": 2.55, "highest_filled_level_eV": -5.49, "orbital_gap_eV": 5.1, "zero_point_energy_kJ_per_mol": 833.1, "entropy_at_298_K_J_per_mol_K": 603, "strongest_harmonic_infrared_bands_[cm⁻¹,km/mol]": [[648, 174], [1007, 303], [1152, 239], [1209, 220], [3021, 132]], "atoms_Å": "Mn 0.000 0.000 0.000; O 0.948 0.936 -1.347; C 2.258 1.332 -1.105; C 2.278 2.655 -0.337; C 3.001 1.487 -2.426; C 2.969 0.252 -0.284; O 2.129 -0.090 0.814; C 2.645 -1.124 1.622; H 3.295 3.025 -0.182; H 1.721 3.402 -0.904; H 1.804 2.538 0.641; H 2.523 2.270 -3.016; H 4.051 1.756 -2.280; H 2.948 0.556 -2.994; H 3.123 -0.641 -0.903; H 3.939 0.594 0.095; H 1.894 -1.354 2.375; H 2.846 -2.021 1.027; H 3.571 -0.803 2.109; O -1.081 -1.150 1.048; C -1.810 -0.619 2.106; C -0.929 -0.505 3.352; C -3.012 -1.507 2.399; C -2.328 0.769 1.716; O -1.238 1.511 1.178; C -1.596 2.796 0.723; H -0.520 -1.489 3.587; H -1.489 -0.146 4.219; H -0.098 0.182 3.172; H -3.617 -1.624 1.498; H -3.640 -1.102 3.198; H -2.663 -2.495 2.702; H -3.103 0.671 0.946; H -2.745 1.309 2.574; H -1.930 3.419 1.558; H -2.397 2.737 -0.022; H -0.713 3.237 0.265"}}, {"species": "Mn(mmp)", "name": "(1-methoxy-2-methyl-2-propoxo)manganese", "formula": "C5H11MnO2", "spin": "septet", "⟨S²⟩_in_ωB97M-V": 12.003, "spins_tried": ["singlet", "triplet", "quintet", "septet"], "electronic_energies_of_other_low_spins_over_this_one_kJ_per_mol": {"broken-symmetry quintet (a mixture of spins, with ⟨S²⟩ = 6.85 in ωB97M-V)": {"ωB97M-V": 30.9, "PBE0-D3(BJ)": 65.2, "r²SCAN-D4": 77.0, "ωB97M(2)": 62.9}}, "starts_relaxed": {"by the learned potential": 48, "by DFT, until clearly higher": 6}, "in_PBE0-D3(BJ)": {"bonds_to_the_centre": [{"ligand": "mmp", "count": 1, "binds": "by 2 of its 2 possible donor atoms", "distances_Å": {"Mn–O": [1.902, 2.263]}, "sum_of_those_bonds'_orders": 0.61, "ligand's_intrinsic_charge_e": -0.75}], "angles_degrees": {"O–Mn–O": [78]}, "centre's_charge_e": {"intrinsic": 0.75, "Bader": 0.73}, "centre's_intrinsic_spin_population": 5.72, "dipole_moment_D": 3.75, "highest_filled_level_eV": -4.59, "orbital_gap_eV": 3.36, "zero_point_energy_kJ_per_mol": 416.0, "entropy_at_298_K_J_per_mol_K": 430, "strongest_harmonic_infrared_bands_[cm⁻¹,km/mol]": [[620, 76], [1004, 110], [1145, 123], [1206, 88], [3117, 63]], "atoms_Å": "Mn 0.000 0.000 0.000; O 1.316 1.190 -0.686; C 2.643 0.792 -0.813; C 3.557 2.009 -0.750; C 2.846 0.053 -2.136; C 2.992 -0.131 0.357; O 1.928 -1.072 0.506; C 2.161 -2.032 1.514; H 3.338 2.666 -1.593; H 3.374 2.566 0.170; H 4.614 1.732 -0.793; H 2.253 -0.864 -2.159; H 3.894 -0.210 -2.300; H 2.514 0.693 -2.954; H 3.928 -0.675 0.188; H 3.078 0.450 1.284; H 2.325 -1.549 2.483; H 1.280 -2.669 1.572; H 3.036 -2.641 1.265"}}, {"species": "mmp", "name": "1-methoxy-2-methyl-2-propoxyl radical", "formula": "C5H11O2", "smiles": "COCC(C)(C)[O]", "spin": "doublet", "⟨S²⟩_in_ωB97M-V": 0.755}], "run_times": ["search over shapes, conformers and spins, with the learned potential OrbMol-v2, 3 runs (18 to 37 atoms): 52 to 239 s each on 4 vCPUs (AMD EPYC, Intel Xeon).", "PBE0-D3(BJ) relaxations and vibrations, in the DFT code (37 atoms): 1,801 s on 16 vCPUs (AMD EPYC).", "single points in four functionals, with PBE0's charges and bond orders, in the DFT code (37 atoms): 388 s on 16 vCPUs (AMD EPYC).", "PBE0-D3(BJ) relaxations and vibrations, in the DFT code, 2 runs (18 to 19 atoms): 111 to 1,588 s each on 8 vCPUs (AMD EPYC).", "single points in four functionals, with PBE0's charges and bond orders, in the DFT code, 3 runs (18 to 19 atoms): 78 to 497 s each on 8 vCPUs (AMD EPYC).", "PBE0-D3(BJ) single points of the two unrelaxed fragments, in the DFT code (18 atoms): 12 s on 16 vCPUs (AMD EPYC)."]}